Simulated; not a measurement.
{"material": "NbRh3", "structure_type": "space group Pm-3m", "space_group": "Pm-3m (221)", "method": "Plane-wave PAW DFT, on a perfect, fully ordered crystal. r²SCAN, PBEsol and RPBE each relaxed it at 0 K within its space group, and searched its primitive cell for a lower electronic or magnetic state. Each keeps its own lattice. The main method is r²SCAN, whose lattice and moments any further method takes, with no such search. Spin–orbit coupling is left out unless it's named. The linearised Boltzmann equation was solved with harmonic phonons and their couplings from density-functional perturbation theory. It leaves out thermal expansion, anharmonicity, defects, and scattering by other electrons or by spins. A mean resistivity is that of the mean conductivity. A mean free path is the Fermi surface's ρλ over the resistivity, unless it's weighted by the current.", "lab_check": "This method missed its lab check. At room temperature the main method differed from the measured phonon-limited resistivities of 10 compounds by a factor of 1.6 on average (7 too low). Studies of one compound can differ by 70%. It differed from 16 less certain values, most of which include defects' resistance, by a factor of 1.9 on average (15 too low).", "conventional_cell_by_method": {"r²SCAN": {"a_A": 3.8667}, "PBEsol": {"a_A": 3.8455}, "RPBE": {"a_A": 3.9135}}, "primitive_cell_in_r²SCAN": {"vectors_A": [[3.8667, 0.0, 0.0], [0.0, 3.8667, 0.0], [0.0, 0.0, 3.8667]], "fractional_sites": [["Nb", 0.0, 0.0, 0.0], ["Rh", 0.0, 0.5, 0.5], ["Rh", 0.5, 0.0, 0.5], ["Rh", 0.5, 0.5, 0.0]]}, "by_method": {"r²SCAN": {"resistivity_uohm_cm": {"295 K": 8.46, "373 K": 11.0, "673 K": 20.4}, "at_295_K": {"mean_free_path_nm": 11.2, "current_weighted_mean_free_path_nm": 13.3}, "on_the_0_K_Fermi_surface": {"electron_phonon_coupling": 0.258, "transport_coupling": 0.256, "log_mean_phonon_meV": 21.0, "squared_plasma_energy_eV2": 33.2}}, "PBEsol": {"resistivity_uohm_cm": {"295 K": 8.01, "373 K": 10.4, "673 K": 19.3}, "at_295_K": {"mean_free_path_nm": 11.5, "current_weighted_mean_free_path_nm": 13.6}, "on_the_0_K_Fermi_surface": {"electron_phonon_coupling": 0.243, "transport_coupling": 0.243, "log_mean_phonon_meV": 21.7, "squared_plasma_energy_eV2": 33.0}}, "RPBE": {"resistivity_uohm_cm": {"295 K": 9.6, "373 K": 12.4, "673 K": 23.0}, "at_295_K": {"mean_free_path_nm": 9.83, "current_weighted_mean_free_path_nm": 11.7}, "on_the_0_K_Fermi_surface": {"electron_phonon_coupling": 0.261, "transport_coupling": 0.262, "log_mean_phonon_meV": 19.8, "squared_plasma_energy_eV2": 30.1}}, "r²SCAN with spin–orbit coupling": {"resistivity_uohm_cm": {"295 K": 8.59, "373 K": 11.1, "673 K": 20.8}, "at_295_K": {"mean_free_path_nm": 11.1, "current_weighted_mean_free_path_nm": 13.2}, "on_the_0_K_Fermi_surface": {"electron_phonon_coupling": 0.257, "transport_coupling": 0.255, "log_mean_phonon_meV": 21.0, "squared_plasma_energy_eV2": 32.7}}}, "mean_resistivity_at_295_K": {"range_across_methods_as_percent_of_their_mean": 18.0, "over_copper's_in_the_same_functional": {"r²SCAN": 5.1, "PBEsol": 4.94, "RPBE": 5.15, "r²SCAN with spin–orbit coupling": 5.18}}, "convergence_in_r²SCAN_at_295_K": {"meshes": {"electrons": [16, 16, 16], "phonons": [4, 4, 4], "scattering": [16, 16, 16]}, "compared_with": "only a scattering mesh of half the divisions", "largest_change_of_the_resistivity_along_an_axis_percent": 0.3}, "run_times": ["r²SCAN relaxation of the crystal, with a search for lower electronic states, in the DFT code (4 atoms): 76 s on 32 vCPUs (Intel Xeon).", "PBEsol relaxation of the crystal, with a search for lower electronic states, in the DFT code (4 atoms): 18 s on 32 vCPUs (Intel Xeon).", "RPBE relaxation of the crystal, with a search for lower electronic states, in the DFT code (4 atoms): 45 s on 32 vCPUs (Intel Xeon).", "r²SCAN phonons and phonon-limited resistivity, in the DFT code, 2 runs (4 atoms): 390 to 401 s each on 32 vCPUs (AMD EPYC).", "PBEsol phonons and phonon-limited resistivity, in the DFT code, 2 runs (4 atoms): 152 to 439 s each on 32 vCPUs (AMD EPYC, AMD EPYC 9755).", "RPBE phonons and phonon-limited resistivity, in the DFT code, 2 runs (4 atoms): 233 to 595 s each on 32 vCPUs (AMD EPYC, Intel Xeon).", "r²SCAN with spin–orbit coupling phonons and phonon-limited resistivity, in the DFT code, 2 runs (4 atoms): 1,349 to 2,461 s each on 32 vCPUs (AMD EPYC, AMD EPYC 9755)."]}